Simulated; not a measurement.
{"formula": "Mn3PtO8", "space_group": "R-3m", "property": "lattice thermal conductivity", "of": {"temperature_K": 300}, "method": {"name": "the phonons' Boltzmann equation with three-phonon, four-phonon and isotope scattering but none by spins, and wave-like tunnelling between branches, on forces from r²SCAN+U+rVV10", "program": "The DFT code, phono3py 4.13 and FourPhonon 1.3, with our own scripts for the force constants", "known_error": "In our test of r²SCAN+rVV10 near 300 K on 14 crystals of layers or chains, and none of molecules, it was typically a factor of 1.4 from the measured value, and mostly too high. None of those was a metal or a magnet, or held hydrogen."}, "notes": ["The conductivity is a mean over directions, for the perfect lattice as it is at 0 K, whether or not that survives to this temperature.", "The force constants were fitted to the forces in 90 randomly displaced supercells, with Born charges found by perturbation theory with PBEsol+U, on the crystal as relaxed in that, with a U of 3.9 eV on Mn.", "Across weak bonds the value is the least sure: in three layered crystals, other random supercells moved it by 11 to 24%, and the ratio of the best direction to the worst by up to 37%.", "The forces are those of the ferromagnetic state that was calculated, at 0 K. Heat that the spins carry is left out, and so is their scattering of phonons. That scattering would lower the lattice's part, above all where the spins are disordered. In our test at 300 K, MnF₂, MnO and MnTe, and NiO and Fe₂O₃ with a U, came out at 0.7 to 1.4 times their measured conductivities, but Cr₂O₃ at 3.4 times.", "The strongest bonds set the cubic forces' share, which says little of a loosely held atom.", "The carriers' medians are weighted by the heat that each mode carries, and that of the free path needn't be the product of the other two. These medians follow whichever modes still carry the heat, so more scattering can raise them.", "The carriers' speed along a direction is only its part that way, and the figures that name no direction are of the mean.", "Branches are counted from the lowest at each wavevector.", "The phonons' mesh has 729 wavevectors, and a listed mode's share of the heat is that of all its equivalent wavevectors together. The modes nearest Γ also stand for the longer waves that the mesh misses, so their shares, and those of the lowest frequencies, depend on the mesh.", "The grains' walls are taken to scatter every phonon. The values by axis within one grain include tunnelling.", "The crystal is taken as perfectly ordered, and any mixing of its elements on one kind of site, as in a solid solution, would usually lower the conductivity, and greatly if their masses differ widely.", "An element's sites are numbered in the order in which the structure lists them.", "The heat capacity and the diffusivity too are the vibrations' alone.", "Wavevectors q are in the reciprocal axes of the conventional cell.", "The values leave out spin–orbit coupling.", "The remaining notes are on the crystal's structure and ground state.", "In our tests on oxides, the gap in r²SCAN with a U missed measured ones by 0.5 eV on average, and was about as often too wide as too narrow.", "With spin–orbit coupling a gap in r²SCAN+U+rVV10 is usually too narrow, so it needn't be nearer the real one than the gap without.", "r²SCAN+U+rVV10 can choose the wrong magnetic order, or give one to a crystal that really has none."], "caution": "The crystal's structure or ground state is in some doubt; see the notes after the results.", "structure": {"cell": {"a": 5.857, "c": 13.121}, "sites": [["Mn", "9d", 0.5, 0, 0.5], ["Pt", "3b", 0, 0, 0.5], ["O", "6c", 0, 0, 0.2385], ["O", "18h", 0.1597, 0.8403, 0.0939]], "relaxed_in": "r²SCAN+U+rVV10 (U = 1.7 eV on Mn)", "starting_structure": "a calculated one from the Alexandria database"}, "values": {"conductivity_W_per_m_K": 61, "conductivity_by_axis_W_per_m_K": {"a": 89, "b": 89, "c": 4.8}, "isotopically_pure_conductivity_W_per_m_K": 61, "conductivity_in_100_nm_grains_W_per_m_K": 26, "conductivity_by_axis_within_one_100_nm_grain_W_per_m_K": {"a": 38, "b": 38, "c": 2.2}, "frequency_below_which_heat_is_carried_in_100_nm_grains_cm-1": {"50%": 133, "90%": 311}, "percent_of_heat_by_the_lowest_three_branches_in_100_nm_grains": 57, "lattice_thermal_diffusivity_mm2_per_s": 23, "isochoric_heat_capacity_MJ_per_m3_K": 2.66, "heat_carriers": {"median_free_path_nm": 150, "median_speed_km_per_s": 4.1, "median_lifetime_ps": 30, "percent_of_heat_capacity_that_carries_half_the_heat": 2.4}, "heat_carriers_along_the_best_direction": {"median_speed_km_per_s": 3.4, "median_lifetime_ps": 30, "percent_of_heat_capacity_that_carries_half_the_heat": 1.5}, "heat_carriers_along_the_worst_direction": {"median_speed_km_per_s": 1.4, "median_lifetime_ps": 41, "percent_of_heat_capacity_that_carries_half_the_heat": 0.32}, "frequency_below_which_heat_is_carried_cm-1": {"50%": 91, "90%": 215}, "percent_of_heat_by_frequency_cm-1": {"0 to 50": 16, "50 to 100": 44, "100 to 150": 19, "150 to 200": 9, "200 to 250": 5, "250 to 300": 2, "300 to 350": 2, "over 350": 3}, "percent_of_heat_by_branch": {"1": 16, "2": 27, "3": 32, "4": 7, "5": 4, "6": 2, "7 to 36": 12}, "modes_that_carry_the_most_heat": [{"branch": 3, "at": "q = (1/9, 0, 0)", "equivalent_wavevectors": 6, "frequency_cm-1": 54, "speed_km_per_s": 7.3, "lifetime_ps": 110, "percent_of_heat": 4.3}, {"branch": 3, "at": "q = (1/9, 0, 1/3)", "equivalent_wavevectors": 6, "frequency_cm-1": 57, "speed_km_per_s": 7.0, "lifetime_ps": 91, "percent_of_heat": 3.3}, {"branch": 3, "at": "q = (0, 1/9, 1/3)", "equivalent_wavevectors": 6, "frequency_cm-1": 55, "speed_km_per_s": 7.0, "lifetime_ps": 85, "percent_of_heat": 3.1}, {"branch": 2, "at": "q = (1/9, 0, 0)", "equivalent_wavevectors": 6, "frequency_cm-1": 34, "speed_km_per_s": 4.6, "lifetime_ps": 200, "percent_of_heat": 3.0}, {"branch": 2, "at": "q = (0, 1/9, 1/3)", "equivalent_wavevectors": 6, "frequency_cm-1": 37, "speed_km_per_s": 4.4, "lifetime_ps": 140, "percent_of_heat": 2.1}, {"branch": 3, "at": "q = (1/9, 1/9, 1/3)", "equivalent_wavevectors": 12, "frequency_cm-1": 93, "speed_km_per_s": 6.7, "lifetime_ps": 37, "percent_of_heat": 1.9}, {"branch": 2, "at": "q = (1/9, 0, 1/3)", "equivalent_wavevectors": 6, "frequency_cm-1": 35, "speed_km_per_s": 4.4, "lifetime_ps": 130, "percent_of_heat": 1.9}, {"branch": 3, "at": "q = (1/9, 1/9, 2/3)", "equivalent_wavevectors": 12, "frequency_cm-1": 95, "speed_km_per_s": 6.4, "lifetime_ps": 29, "percent_of_heat": 1.3}], "heat_capacity_weighted_anharmonic_linewidth_percent_of_frequency": 0.33, "cubic_forces_at_classical_thermal_displacements_percent_of_harmonic": 13, "four_phonon_percent_of_heat_carrying_phonons_scattering": 3, "tunnelling_percent_of_conductivity": 0}, "ground_state": {"method": "r²SCAN+U+rVV10", "program": "dft", "energy_above_hull_meV_per_atom": 98, "magnetic_order": "ferromagnetic", "kind_of_order_is_decided_in_this_method": false}, "notes_on_the_results": {"notes": ["The conductivity would be 4% higher without four-phonon scattering, and 11% lower in the relaxation-time approximation.", "Our own correction for the longest sound waves, which phono3py's mesh samples poorly, gives 8% of the conductivity.", "By the fitted force constants, the lowest optical mode at Γ is 158 cm⁻¹, moving the atoms mostly along c, with 50% of its kinetic energy on Pt, 32% on Mn and 18% on O; and the lowest mode of the waves that double the cell, at q = (0, 0, 3/2), is 36 cm⁻¹, moving the atoms mostly perpendicular to c, with 41% of its kinetic energy on Pt, 34% on Mn and 25% on O (19% on O2). Under 40 cm⁻¹ the fit can be off by tens of cm⁻¹, and can hide a weak instability. A mode can be low because its atoms are heavy, so these shares needn't show which atom is held most loosely.", "A separate calculation of its harmonic spectrum, by frozen waves, found no imaginary mode at its own wavevectors.", "The remaining notes are on the crystal's structure and ground state.", "The magnetic order is undecided, since the lowest states are too close to rank with confidence.", "The gap depends on the order: in r²SCAN+U+rVV10 and on the same k-points, another state, with opposed spins and no net moment, has a gap that is 0.33 eV wider."]}, "run_times": {"this_property": ["Drawing of randomly displaced supercells: 2 s on 4 vCPUs (AMD EPYC).", "r²SCAN+U+rVV10 single point, 94 runs (spin-polarised): from 10 s (48 atoms, 2×2×2 k-mesh) to 56 s (60 atoms, 25 k-points) on 16 vCPUs, summing to 35 min.", "PBEsol+U single point (12 atoms, 4×4×4 k-mesh, spin-polarised): 8 s on 4 vCPUs (AMD EPYC).", "PBEsol+U relaxation, 2 runs (12 atoms, spin-polarised): 11 s (5×5×5 k-mesh, 2 steps) and 24 s (175 k-points, 10 steps) on 4 vCPUs (AMD EPYC).", "PBEsol+U relaxation (12 atoms, 320 k-points, spin-polarised, 2 steps): 6 s on 16 vCPUs (AMD EPYC).", "PBEsol+U single point with band energies, 3 runs (12 atoms, 320 k-points, spin-polarised): from 17 s (bands at 26 k-points) to 20 s (bands at 28 k-points) on 4 vCPUs (AMD EPYC), summing to 56 s.", "PBEsol+U DFPT permittivity and Born charges with their ground state (12 atoms, 196 k-points, further k-points of its own for the field's response, spin-polarised): 30 s on 16 vCPUs (AMD EPYC).", "phono3py and FourPhonon, phonon Boltzmann transport with three-phonon scattering and randomly sampled four-phonon processes, after a fit of force constants to given forces (12 atoms, 729 three-phonon q-points): 4.5 min on 16 vCPUs (AMD EPYC).", "Together these used 11 vCPU-hours."]}}